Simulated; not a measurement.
{"formula": "GeSeS", "space_group": "P2_1/c", "property": "lattice thermal conductivity", "of": {"temperature_K": 300}, "method": {"name": "the phonons' Boltzmann equation with three-phonon, four-phonon and isotope scattering, and wave-like tunnelling between branches, on forces from r²SCAN+rVV10", "program": "The DFT code, phono3py 4.13 and FourPhonon 1.3, with our own scripts for the force constants", "known_error": "In our test of r²SCAN+rVV10 near 300 K on 14 crystals of layers or chains, and none of molecules, it was typically a factor of 1.4 from the measured value, and mostly too high."}, "notes": ["Se and S are ordered here on sites with like surroundings, over which a real sample may mix them at random. The conductivity is the ordered model's. Scattering by disorder is left out, so the disordered alloy's may be several times lower, above all where it mixes unlike masses.", "The conductivity is a mean over directions, for the perfect lattice as it is at 0 K, whether or not that survives to this temperature.", "The force constants were fitted to the forces in 118 randomly displaced supercells, with Born charges found by perturbation theory with r²SCAN.", "Across weak bonds the value is the least sure: in three layered crystals, other random supercells moved it by 11 to 24%, and the ratio of the best direction to the worst by up to 37%.", "The strongest bonds set the cubic forces' share, which says little of a loosely held atom.", "The carriers' medians are weighted by the heat that each mode carries, and that of the free path needn't be the product of the other two. These medians follow whichever modes still carry the heat, so more scattering can raise them.", "The carriers' speed along a direction is only its part that way, and the figures that name no direction are of the mean.", "Branches are counted from the lowest at each wavevector.", "The phonons' mesh has 693 wavevectors, and a listed mode's share of the heat is that of all its equivalent wavevectors together. The modes nearest Γ also stand for the longer waves that the mesh misses, so their shares, and those of the lowest frequencies, depend on the mesh.", "Tunnelling between branches is in the conductivity, and is left out of the shares of the heat and of the medians.", "The grains' walls are taken to scatter every phonon. The values by axis within one grain have the bulk crystal's tunnelling.", "Wavevectors q are in the reciprocal axes of the conventional cell.", "The remaining notes are on the crystal's structure and ground state.", "The gap in r²SCAN+rVV10 is typically 20 to 30% too narrow, by our tests."], "values": {"conductivity_W_per_m_K": 2.5, "conductivity_by_axis_W_per_m_K": {"a": 1.2, "b": 2.3, "c": 4.1}, "principal_conductivities_W_per_m_K": [1.1, 2.3, 4.1], "isotopically_pure_conductivity_W_per_m_K": 2.6, "conductivity_in_100_nm_grains_W_per_m_K": 1.8, "conductivity_by_axis_within_one_100_nm_grain_W_per_m_K": {"a": 0.84, "b": 1.8, "c": 2.9}, "frequency_below_which_heat_is_carried_in_100_nm_grains_cm-1": {"50%": 41, "90%": 128}, "percent_of_heat_by_the_lowest_three_branches_in_100_nm_grains": 62, "lattice_thermal_diffusivity_mm2_per_s": 1.7, "isochoric_heat_capacity_MJ_per_m3_K": 1.46, "heat_carriers": {"median_free_path_nm": 28, "median_speed_km_per_s": 1.6, "median_lifetime_ps": 16, "percent_of_heat_capacity_that_carries_half_the_heat": 2.0}, "heat_carriers_along_the_best_direction": {"median_speed_km_per_s": 1.4, "median_lifetime_ps": 16, "percent_of_heat_capacity_that_carries_half_the_heat": 1.1}, "heat_carriers_along_the_worst_direction": {"median_speed_km_per_s": 0.97, "median_lifetime_ps": 19, "percent_of_heat_capacity_that_carries_half_the_heat": 0.58}, "frequency_below_which_heat_is_carried_cm-1": {"50%": 35, "90%": 111}, "percent_of_heat_by_frequency_cm-1": {"0 to 20": 18, "20 to 40": 40, "40 to 60": 21, "60 to 80": 6, "80 to 100": 2, "100 to 120": 4, "120 to 140": 3, "140 to 160": 2, "over 160": 4}, "percent_of_heat_by_branch": {"1": 27, "2": 19, "3": 24, "4": 7, "5": 3, "6": 3, "7 to 36": 17}, "modes_that_carry_the_most_heat": [{"branch": 3, "at": "q = (1/9, 0, −1/11)", "equivalent_wavevectors": 2, "frequency_cm-1": 20, "speed_km_per_s": 3.8, "lifetime_ps": 52, "percent_of_heat": 2.1}, {"branch": 3, "at": "q = (0, 0, 1/11)", "equivalent_wavevectors": 2, "frequency_cm-1": 20, "speed_km_per_s": 3.9, "lifetime_ps": 50, "percent_of_heat": 2.0}, {"branch": 3, "at": "q = (0, 1/7, 1/11)", "equivalent_wavevectors": 4, "frequency_cm-1": 27, "speed_km_per_s": 3.5, "lifetime_ps": 22, "percent_of_heat": 1.4}, {"branch": 3, "at": "q = (1/9, 0, 1/11)", "equivalent_wavevectors": 2, "frequency_cm-1": 23, "speed_km_per_s": 3.3, "lifetime_ps": 45, "percent_of_heat": 1.1}, {"branch": 2, "at": "q = (0, 1/7, 1/11)", "equivalent_wavevectors": 4, "frequency_cm-1": 13, "speed_km_per_s": 1.8, "lifetime_ps": 70, "percent_of_heat": 1.1}, {"branch": 2, "at": "q = (0, 0, 1/11)", "equivalent_wavevectors": 2, "frequency_cm-1": 12, "speed_km_per_s": 2.3, "lifetime_ps": 77, "percent_of_heat": 1.1}, {"branch": 3, "at": "q = (0, 1/7, 0)", "equivalent_wavevectors": 2, "frequency_cm-1": 14, "speed_km_per_s": 2.4, "lifetime_ps": 59, "percent_of_heat": 1.0}, {"branch": 3, "at": "q = (1/9, 1/7, −1/11)", "equivalent_wavevectors": 4, "frequency_cm-1": 27, "speed_km_per_s": 3.2, "lifetime_ps": 20, "percent_of_heat": 1.0}], "heat_capacity_weighted_anharmonic_linewidth_percent_of_frequency": 1.1, "cubic_forces_at_classical_thermal_displacements_percent_of_harmonic": 17, "four_phonon_percent_of_heat_carrying_phonons_scattering": 11, "tunnelling_percent_of_conductivity": 3}, "structure": {"cell": {"a": 6.207, "b": 8.434, "c": 5.989, "beta": 99.86}, "sites": [["Ge", "4e", 0.1269, 0.1388, 0.1275], ["Se", "4e", 0.2529, 0.6076, 0.5073], ["S", "4e", 0.2533, 0.1385, 0.4985]], "relaxed_in": "r²SCAN+rVV10", "starting_structure": "a calculated one, made by putting other elements into a structure from the Materials Project or the Crystallography Open Database and relaxing it with the learned potential PET-OMat"}, "ground_state": {"method": "r²SCAN+rVV10", "program": "dft", "energy_above_hull_meV_per_atom": 7, "magnetic_order": "none"}, "notes_on_the_results": {"notes": ["The direction of the lowest principal value lies 4° from the normal to b and c.", "The conductivity would be 14% higher without four-phonon scattering, and 3% lower in the relaxation-time approximation.", "Our own correction for the longest sound waves, which phono3py's mesh samples poorly, gives 8% of the conductivity.", "Tunnelling isn't calculated again for the mean values without four-phonon scattering, with one isotope of each element and in grains, but is held at 0.07 W/(m K).", "By the fitted force constants, the lowest optical mode at Γ is 55 cm⁻¹, with 39% of its kinetic energy on Ge, 37% on Se and 24% on S; and the lowest mode of the waves that double the cell, at q = (1/2, 0, 0), is 19 cm⁻¹, moving the atoms mostly along c, with 42% of its kinetic energy on Se, 41% on Ge and 18% on S. Under 40 cm⁻¹ the fit can be off by tens of cm⁻¹, and can hide a weak instability.", "A separate calculation of its harmonic spectrum, by frozen waves, found no imaginary mode at its own wavevectors."]}, "run_times": {"this_property": ["Drawing of randomly displaced supercells: 2 s on 4 vCPUs (AMD EPYC).", "r²SCAN+rVV10 single point, 122 runs: from 9 s (36 atoms, 2×2×2 k-mesh) to 47 s (60 atoms, 12 k-points) on 16 vCPUs, summing to 35 min.", "r²SCAN DFPT permittivity and Born charges with their ground state (12 atoms, 60 k-points, further k-points of its own for the field's response): 31 s on 16 vCPUs (AMD EPYC).", "phono3py and FourPhonon, phonon Boltzmann transport with three-phonon scattering and randomly sampled four-phonon processes, after a fit of force constants to given forces (12 atoms, 693 three-phonon q-points): 4.2 min on 16 vCPUs (Intel Xeon).", "Together these used 10 vCPU-hours."]}}